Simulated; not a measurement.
{"material": "amorphous Lu₀.₉Si₀.₁O₁.₅₅ on Ge", "family": "amorphous insulators on silicon, germanium and other cubic channels", "design": {"channel": "Ge", "host": "Lu", "guest": "Si", "share": 0.1, "nitrogen": 0}, "what": "one cell of amorphous Lu₀.₉Si₀.₁O₁.₅₅", "formula": "Lu36O62Si4", "method": "Quenched from the melt with the learned potential PET-MAD, which also gave the vibrations, and relaxed with its cell in r²SCAN (our DFT code). The gap with vibrations is from one snapshot, so its difference from the gap at rest is noisy. A gap is at Γ. It passes over one filled level for every 20 anions, and up to as many empty ones that are spread over fewer than ten atoms. The optical permittivity is from r²SCAN in VASP.", "check_against_measurements": {"summary": "This method failed its check, against internal photoemission from one group on 12 channels and photoemission from seven groups on silicon. Between channels, a change in the insulator's conduction edge over the channel's valence edge was 0.68 eV off (root mean square), where 0.5 was allowed and predicting no change gives 0.70. A change of insulator was 0.69 eV off for electrons, against 0.64, and 0.87 for holes, against 0.92. Without silica, both were about twice as far off as predicting no change. Against internal photoemission, the conduction edges of insulators other than silica lay 0.5 eV too low on silicon, on average, and 0.5 eV too high on germanium. Barriers for holes were 0.7 eV too high on average, and Al₂O₃'s and HfO₂'s on silicon 0.9 to 2.3 eV too high. Nine of the alloy channels weren't compared, SiGe among them. The channel's gap, which the barrier for electrons subtracts, is unchecked, as are the density, the permittivity and the bonds.", "properties": {}}, "caveats": ["By our own rule, a cell is partly crystallised if its cations' strongest Bragg peak is over half a perfect crystal's. Glassy ones have 0.15 to 0.4 of it, and some lie between.", "The hybrid's gaps of these glasses can miss those of real films by about 2 eV either way. Silica's is 9.9 eV against a measured 8.9 (Afanas'ev and Stesmans, 2000)."], "quench_ps": 14.1, "partly_crystallised": false, "density_g_cm3": 8.512, "optical_permittivity_zz": 3.442, "gap_ev": {"r2scan": 3.821, "hse06": 4.992, "dielectric_dependent_pbe0": 6.102, "dielectric_dependent_pbe0_with_vibrations": 5.883}, "cations": {"Lu": {"anions_around": 6.167, "median_bond_angstrom": 2.229}, "Si": {"anions_around": 4.0, "median_bond_angstrom": 1.639}}, "largest_force_left_ev_angstrom": 0.031, "structure_from_learned_potential": {"lattice_angstrom": [[11.283, 0.0, 0.0], [0.0, 11.283, 0.0], [0.0, 0.0, 11.283]], "sites_fractional": [["O", 0.0041, 0.4231, 0.795], ["Lu", 0.6695, 0.0763, 0.7993], ["Lu", 0.1304, 0.3273, 0.3948], ["Lu", 0.6912, 0.9401, 0.4308], ["O", 0.8332, 0.9692, 0.787], ["O", 0.2891, 0.662, 0.3728], ["O", 0.7582, 0.2452, 0.8903], ["Lu", 0.3961, 0.8102, 0.4278], ["Lu", 0.0258, 0.5116, 0.6138], ["Lu", 0.3339, 0.7737, 0.0307], ["O", 0.9681, 0.0446, 0.1344], ["O", 0.0212, 0.7002, 0.6078], ["Lu", 0.6695, 0.5233, 0.555], ["Lu", 0.9242, 0.0287, 0.6369], ["O", 0.2906, 0.9548, 0.0417], ["O", 0.1519, 0.7481, 0.1225], ["O", 0.8118, 0.7819, 0.1007], ["O", 0.2401, 0.9227, 0.5124], ["Lu", 0.1417, 0.0733, 0.0012], ["O", 0.0075, 0.6063, 0.0065], ["Lu", 0.4975, 0.5654, 0.0578], ["Lu", 0.8874, 0.5049, 0.3388], ["O", 0.604, 0.9015, 0.7558], ["O", 0.5089, 0.1358, 0.0502], ["O", 0.6238, 0.6656, 0.6626], ["Lu", 0.3822, 0.0527, 0.1774], ["O", 0.0671, 0.5079, 0.4185], ["Lu", 0.8165, 0.6085, 0.0239], ["O", 0.2706, 0.1893, 0.0954], ["Lu", 0.4772, 0.3023, 0.6476], ["O", 0.8532, 0.403, 0.5767], ["O", 0.5917, 0.9866, 0.2088], ["Lu", 0.9626, 0.1012, 0.3176], ["O", 0.641, 0.3983, 0.7001], ["O", 0.0528, 0.9139, 0.3611], ["O", 0.8191, 0.6139, 0.471], ["O", 0.5703, 0.2151, 0.4882], ["Lu", 0.8577, 0.1923, 0.0421], ["O", 0.8169, 0.8746, 0.5582], ["O", 0.4435, 0.4012, 0.9618], ["O", 0.2115, 0.3757, 0.9469], ["Si", 0.4591, 0.1191, 0.4662], ["Lu", 0.6627, 0.7631, 0.225], ["O", 0.8656, 0.383, 0.0917], ["Si", 0.088, 0.7249, 0.9928], ["O", 0.229, 0.1349, 0.8378], ["Lu", 0.0372, 0.408, 0.0057], ["O", 0.0197, 0.2193, 0.9568], ["O", 0.5228, 0.2014, 0.8054], ["Lu", 0.4733, 0.7646, 0.7383], ["O", 0.4751, 0.4573, 0.5222], ["O", 0.9362, 0.2872, 0.3526], ["Lu", 0.969, 0.8392, 0.1944], ["O", 0.3689, 0.1519, 0.5745], ["O", 0.9825, 0.6713, 0.2821], ["O", 0.8059, 0.7241, 0.8742], ["O", 0.1618, 0.3675, 0.5741], ["O", 0.2068, 0.568, 0.692], ["O", 0.3381, 0.3582, 0.7545], ["Lu", 0.3729, 0.2282, 0.9209], ["O", 0.7427, 0.5805, 0.208], ["O", 0.117, 0.4195, 0.1841], ["O", 0.6662, 0.4966, 0.9977], ["O", 0.3053, 0.5709, 0.0904], ["O", 0.72, 0.0355, 0.0059], ["Lu", 0.8403, 0.8894, 0.952], ["Lu", 0.6923, 0.397, 0.1769], ["Lu", 0.7727, 0.2559, 0.478], ["Lu", 0.2509, 0.0252, 0.6811], ["O", 0.325, 0.8812, 0.7616], ["O", 0.5016, 0.4201, 0.1907], ["Lu", 0.4834, 0.3544, 0.3628], ["Lu", 0.1478, 0.2971, 0.7557], ["O", 0.6912, 0.3987, 0.372], ["Lu", 0.2977, 0.5201, 0.858], ["O", 0.5826, 0.7815, 0.3911], ["Lu", 0.9314, 0.7619, 0.4555], ["O", 0.3645, 0.7126, 0.5907], ["O", 0.0842, 0.9399, 0.6908], ["Lu", 0.8641, 0.3009, 0.7377], ["Si", 0.6296, 0.0851, 0.1116], ["O", 0.7041, 0.1974, 0.1691], ["Lu", 0.1794, 0.7651, 0.6928], ["O", 0.1426, 0.1163, 0.3863], ["O", 0.0067, 0.1927, 0.6813], ["O", 0.817, 0.8622, 0.3142], ["O", 0.5013, 0.743, 0.1217], ["O", 0.0213, 0.8537, 0.9824], ["O", 0.299, 0.4037, 0.3408], ["Lu", 0.6143, 0.3647, 0.8771], ["O", 0.7612, 0.1596, 0.6535], ["O", 0.4316, 0.6578, 0.892], ["O", 0.2875, 0.9367, 0.2982], ["Lu", 0.2998, 0.5393, 0.5201], ["Lu", 0.7497, 0.7908, 0.7106], ["Lu", 0.2979, 0.3838, 0.1357], ["O", 0.1883, 0.7079, 0.8928], ["O", 0.8301, 0.0805, 0.4407], ["Si", 0.1839, 0.9742, 0.3909], ["O", 0.4148, 0.1679, 0.3369], ["O", 0.503, 0.9852, 0.4726], ["Lu", 0.1618, 0.5989, 0.2537]]}, "structure_after_r2scan": {"lattice_angstrom": [[11.223, 0.052, 0.031], [0.052, 11.169, 0.245], [0.031, 0.245, 11.526]], "sites_fractional": [["O", 0.996, 0.4247, 0.7898], ["Lu", 0.6706, 0.0756, 0.7989], ["Lu", 0.13, 0.3244, 0.407], ["Lu", 0.6887, 0.9382, 0.4248], ["O", 0.8338, 0.9667, 0.7839], ["O", 0.2865, 0.6627, 0.3796], ["O", 0.7609, 0.2417, 0.8831], ["Lu", 0.3937, 0.8093, 0.4314], ["Lu", 0.0238, 0.5141, 0.613], ["Lu", 0.3385, 0.7704, 0.0307], ["O", 0.9766, 0.0478, 0.1339], ["O", 0.0175, 0.7037, 0.6042], ["Lu", 0.6627, 0.5311, 0.5543], ["Lu", 0.9219, 0.0306, 0.6339], ["O", 0.2985, 0.9529, 0.0505], ["O", 0.1519, 0.7438, 0.121], ["O", 0.8155, 0.7796, 0.102], ["O", 0.2331, 0.9202, 0.5172], ["Lu", 0.145, 0.0701, 0.0063], ["O", 0.0072, 0.6078, 0.0026], ["Lu", 0.5024, 0.5604, 0.0564], ["Lu", 0.8841, 0.5068, 0.3464], ["O", 0.6046, 0.9028, 0.756], ["O", 0.5146, 0.1419, 0.0532], ["O", 0.6242, 0.6695, 0.663], ["Lu", 0.3867, 0.0519, 0.1813], ["O", 0.0662, 0.5074, 0.4221], ["Lu", 0.817, 0.6045, 0.0277], ["O", 0.2726, 0.1876, 0.0947], ["Lu", 0.4767, 0.2995, 0.6491], ["O", 0.8506, 0.4078, 0.5686], ["O", 0.59, 0.9807, 0.207], ["Lu", 0.9567, 0.1069, 0.3126], ["O", 0.6408, 0.4001, 0.6985], ["O", 0.0498, 0.9158, 0.3597], ["O", 0.8112, 0.6211, 0.466], ["O", 0.5669, 0.2141, 0.4899], ["Lu", 0.8623, 0.1904, 0.0323], ["O", 0.8149, 0.8767, 0.5555], ["O", 0.4454, 0.4036, 0.9566], ["O", 0.214, 0.3806, 0.9463], ["Si", 0.4561, 0.1192, 0.4671], ["Lu", 0.6639, 0.7598, 0.2252], ["O", 0.8672, 0.3756, 0.0837], ["Si", 0.0912, 0.7257, 0.9928], ["O", 0.231, 0.1335, 0.8407], ["Lu", 0.0402, 0.4101, 0.0085], ["O", 0.0276, 0.2217, 0.9534], ["O", 0.5238, 0.2016, 0.8081], ["Lu", 0.4728, 0.769, 0.7378], ["O", 0.474, 0.4589, 0.5211], ["O", 0.9355, 0.2925, 0.3571], ["Lu", 0.9708, 0.8419, 0.1919], ["O", 0.3651, 0.1525, 0.5727], ["O", 0.984, 0.6732, 0.285], ["O", 0.8008, 0.7219, 0.8777], ["O", 0.1653, 0.3694, 0.5792], ["O", 0.201, 0.5686, 0.6951], ["O", 0.339, 0.3602, 0.7535], ["Lu", 0.3742, 0.2292, 0.9227], ["O", 0.7455, 0.5733, 0.2066], ["O", 0.1166, 0.4205, 0.1815], ["O", 0.6704, 0.4884, 0.9991], ["O", 0.3119, 0.5701, 0.0965], ["O", 0.7206, 0.031, 0.0042], ["Lu", 0.8415, 0.8851, 0.949], ["Lu", 0.6969, 0.3859, 0.1789], ["Lu", 0.7689, 0.2572, 0.4783], ["Lu", 0.2419, 0.0321, 0.6828], ["O", 0.3218, 0.8839, 0.7558], ["O", 0.5041, 0.4092, 0.1877], ["Lu", 0.4812, 0.3587, 0.3638], ["Lu", 0.1446, 0.3, 0.7632], ["O", 0.686, 0.3972, 0.3686], ["Lu", 0.3023, 0.5225, 0.8543], ["O", 0.5796, 0.7766, 0.3886], ["Lu", 0.9299, 0.7662, 0.4518], ["O", 0.3641, 0.7109, 0.5948], ["O", 0.0792, 0.9394, 0.6911], ["Lu", 0.8612, 0.3037, 0.7307], ["Si", 0.6344, 0.0808, 0.1101], ["O", 0.7167, 0.185, 0.1679], ["Lu", 0.1784, 0.7675, 0.6868], ["O", 0.1352, 0.1176, 0.3926], ["O", 0.0084, 0.1929, 0.6828], ["O", 0.8155, 0.8667, 0.309], ["O", 0.5096, 0.7382, 0.1168], ["O", 0.0253, 0.8582, 0.9811], ["O", 0.2941, 0.407, 0.3397], ["Lu", 0.6167, 0.3658, 0.875], ["O", 0.7602, 0.161, 0.6514], ["O", 0.4351, 0.6611, 0.8923], ["O", 0.2859, 0.9421, 0.3063], ["Lu", 0.2974, 0.5383, 0.5273], ["Lu", 0.752, 0.7913, 0.7116], ["Lu", 0.298, 0.3803, 0.1398], ["O", 0.192, 0.7088, 0.8944], ["O", 0.8239, 0.0829, 0.4354], ["Si", 0.1789, 0.9748, 0.3957], ["O", 0.4145, 0.1698, 0.3378], ["O", 0.5001, 0.9826, 0.4734], ["Lu", 0.1653, 0.5941, 0.2596]]}, "run_times": ["r²SCAN and HSE06 on the channel's crystal in our DFT code (8 atoms): 44 s on 16 vCPUs (Intel Xeon).", "melt, quench and vibrations of the glass with PET-MAD, 6 runs (102 atoms): 2,100 to 2,197 s each on 4 vCPUs (AMD EPYC).", "r²SCAN relaxation of the glass in our DFT code, 6 runs (102 atoms): 210 to 1,377 s each on 16 vCPUs (AMD EPYC, Intel Xeon).", "levels of the glass in our DFT code, once with HSE06 and twice with dielectric-dependent PBE0, 6 runs (102 atoms): 785 to 1,165 s each on 16 vCPUs (AMD EPYC, Intel Xeon).", "melt and quench of the insulator on the channel with PET-MAD, 10 runs (229 atoms): 571 to 1,456 s each on 16 vCPUs (AMD EPYC, Intel Xeon).", "r²SCAN relaxation of the stack in our DFT code, 10 runs (229 atoms): 419 to 1,132 s each on 16 vCPUs (Intel Xeon)."]}